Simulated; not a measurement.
{"formula": "AgAlSiTe4", "space_group": "I-4", "property": "lattice thermal conductivity", "of": {"temperature_K": 300}, "method": {"name": "the phonons' Boltzmann equation with three-phonon, four-phonon and isotope scattering, and wave-like tunnelling between branches, on forces from r²SCAN+rVV10", "program": "The DFT code, phono3py 4.13 and FourPhonon 1.3, with our own scripts for the force constants", "known_error": "In our test of r²SCAN near 300 K on 44 crystals that are bonded in three dimensions, it lay typically 13% above single crystals' measured values and 50% above polycrystals', and one in ten was off by a factor of 2."}, "notes": ["The crystal is taken as perfectly ordered, and any mixing of its elements on one kind of site, as in a solid solution, would usually lower the conductivity, and greatly if their masses differ widely.", "The conductivity is a mean over directions, for the perfect lattice as it is at 0 K, whether or not that survives to this temperature.", "The force constants were fitted to the forces in 206 randomly displaced supercells, with Born charges found by perturbation theory with r²SCAN.", "The strongest bonds set the cubic forces' share, which says little of a loosely held atom.", "The carriers' medians are weighted by the heat that each mode carries, and that of the free path needn't be the product of the other two. These medians follow whichever modes still carry the heat, so more scattering can raise them.", "Branches are counted from the lowest at each wavevector.", "The phonons' mesh has 1,694 wavevectors, and a listed mode's share of the heat is that of all its equivalent wavevectors together. The modes nearest Γ also stand for the longer waves that the mesh misses, so their shares, and those of the lowest frequencies, depend on the mesh.", "Tunnelling between branches is in the conductivity, and is left out of the shares of the heat and of the medians.", "Wavevectors q are in the reciprocal axes of the conventional cell.", "The values leave out spin–orbit coupling.", "The remaining notes are on the crystal's structure and ground state.", "r²SCAN+rVV10 puts Cu's and Ag's filled d levels too high, so such a compound's gap is typically 0.6 to 1.1 eV too narrow, and can close.", "With spin–orbit coupling a gap in r²SCAN+rVV10 is usually too narrow, so it needn't be nearer the real one than the gap without."], "values": {"conductivity_W_per_m_K": 2.5, "conductivity_by_axis_W_per_m_K": {"a": 2.5, "b": 2.5, "c": 2.5}, "isotopically_pure_conductivity_W_per_m_K": 2.6, "conductivity_in_100_nm_grains_W_per_m_K": 1.4, "conductivity_by_axis_within_one_100_nm_grain_W_per_m_K": {"a": 1.5, "b": 1.5, "c": 1.4}, "frequency_below_which_heat_is_carried_in_100_nm_grains_cm-1": {"50%": 34, "90%": 84}, "percent_of_heat_by_the_lowest_three_branches_in_100_nm_grains": 75, "lattice_thermal_diffusivity_mm2_per_s": 2.0, "isochoric_heat_capacity_MJ_per_m3_K": 1.28, "heat_carriers": {"median_free_path_nm": 78, "median_speed_km_per_s": 1.7, "median_lifetime_ps": 39, "percent_of_heat_capacity_that_carries_half_the_heat": 0.77}, "frequency_below_which_heat_is_carried_cm-1": {"50%": 27, "90%": 62}, "percent_of_heat_by_frequency_cm-1": {"0 to 10": 6, "10 to 20": 22, "20 to 30": 31, "30 to 40": 21, "40 to 50": 6, "50 to 60": 3, "60 to 70": 2, "70 to 80": 2, "80 to 90": 2, "90 to 100": 1, "over 100": 4}, "percent_of_heat_by_branch": {"1": 33, "2": 29, "3": 23, "4": 2, "5": 2, "6": 2, "7 to 21": 9}, "modes_that_carry_the_most_heat": [{"branch": 3, "at": "q = (1/11, 0, 1/7)", "equivalent_wavevectors": 8, "frequency_cm-1": 23, "speed_km_per_s": 3.3, "lifetime_ps": 60, "percent_of_heat": 3.9}, {"branch": 3, "at": "q = (1/11, 0, 0)", "equivalent_wavevectors": 4, "frequency_cm-1": 16, "speed_km_per_s": 3.1, "lifetime_ps": 91, "percent_of_heat": 3.1}, {"branch": 1, "at": "q = (1/11, 0, 1/7)", "equivalent_wavevectors": 8, "frequency_cm-1": 9, "speed_km_per_s": 1.5, "lifetime_ps": 220, "percent_of_heat": 3.0}, {"branch": 2, "at": "q = (1/11, 0, 0)", "equivalent_wavevectors": 4, "frequency_cm-1": 11, "speed_km_per_s": 2.1, "lifetime_ps": 140, "percent_of_heat": 2.4}, {"branch": 3, "at": "q = (0, 0, 1/7)", "equivalent_wavevectors": 2, "frequency_cm-1": 13, "speed_km_per_s": 3.1, "lifetime_ps": 180, "percent_of_heat": 2.4}, {"branch": 3, "at": "q = (1/11, 1/11, 1/7)", "equivalent_wavevectors": 8, "frequency_cm-1": 29, "speed_km_per_s": 3.2, "lifetime_ps": 39, "percent_of_heat": 2.1}, {"branch": 2, "at": "q = (1/11, 0, 1/7)", "equivalent_wavevectors": 8, "frequency_cm-1": 15, "speed_km_per_s": 2.2, "lifetime_ps": 72, "percent_of_heat": 2.0}, {"branch": 1, "at": "q = (1/11, 0, 0)", "equivalent_wavevectors": 4, "frequency_cm-1": 11, "speed_km_per_s": 2.1, "lifetime_ps": 110, "percent_of_heat": 1.9}], "heat_capacity_weighted_anharmonic_linewidth_percent_of_frequency": 1.3, "cubic_forces_at_classical_thermal_displacements_percent_of_harmonic": 19, "four_phonon_percent_of_heat_carrying_phonons_scattering": 11, "tunnelling_percent_of_conductivity": 2}, "structure": {"cell": {"a": 6.102, "c": 11.409}, "sites": [["Ag", "2a", 0, 0, 0], ["Al", "2c", 0, 0.5, 0.25], ["Si", "2b", 0, 0, 0.5], ["Te", "8g", 0.2169, 0.2472, 0.6352]], "relaxed_in": "r²SCAN+rVV10", "starting_structure": "a calculated one, made by putting other elements into a structure from the Materials Project or the Crystallography Open Database and relaxing it with the learned potential PET-OMat"}, "ground_state": {"method": "r²SCAN+rVV10", "program": "dft", "energy_above_hull_meV_per_atom": 0, "magnetic_order": "none"}, "notes_on_the_results": {"notes": ["The conductivity would be 13% higher without four-phonon scattering, and unchanged in the relaxation-time approximation.", "Our own correction for the longest sound waves, which phono3py's mesh samples poorly, gives 12% of the conductivity.", "The grains' walls are taken to scatter every phonon. The conductivity in grains includes 0.05 W/(m K) of tunnelling, which was calculated again with the walls' scattering added to the modes' widths. The values by axis within one grain include tunnelling.", "By the fitted force constants, the lowest optical mode at Γ is 46 cm⁻¹, moving the atoms mostly perpendicular to c, with 61% of its kinetic energy on Te and 35% on Ag; and the lowest mode of the waves that double the cell, at q = (1/2, 1/2, 0), is 37 cm⁻¹, moving the atoms mostly perpendicular to c, with 50% of its kinetic energy on Te and 47% on Ag. Under 40 cm⁻¹ the fit can be off by tens of cm⁻¹, and can hide a weak instability. A mode can be low because its atoms are heavy, so these shares needn't show which atom is held most loosely.", "A separate calculation of its harmonic spectrum, by frozen waves, found no imaginary mode at its own wavevectors."]}, "run_times": {"this_property": ["Drawing of randomly displaced supercells: 1 s on 4 vCPUs (AMD EPYC).", "r²SCAN+rVV10 single point, 156 runs: from 6 s (35 atoms, 6 k-points) to 47 s (35 atoms, 9 k-points) on 16 vCPUs, summing to 27 min.", "r²SCAN+rVV10 single point, 54 runs (21 atoms): from 15 s (9 k-points) to 25 s (12 k-points) on 4 vCPUs (AMD EPYC), summing to 17 min.", "r²SCAN DFPT permittivity and Born charges with their ground state (7 atoms, 75 k-points, further k-points of its own for the field's response): 16 s on 16 vCPUs (AMD EPYC).", "phono3py and FourPhonon, phonon Boltzmann transport with three-phonon scattering and randomly sampled four-phonon processes, after a fit of force constants to given forces (7 atoms, 1,694 three-phonon q-points): 3.7 min on 16 vCPUs (Intel Xeon).", "Together these used 9.4 vCPU-hours."]}}